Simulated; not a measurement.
{"title": "The residual resistivity of LuSi (CrB type) with Si on sites of Lu, 6.2 for each 100 of all its sites, which is 12% of its Lu sites", "composition, at.%": {"Lu": 43.8, "Si": 56.2}, "the perfect crystal": "LuSi (CrB type), Cmcm (63)", "series": ["The residual resistivity of LuSi (CrB type) with Si on sites of Lu", "The residual resistivity of LuSi (CrB type) with defects, about 6 for each 100 of all the crystal's sites", "The residual resistivity of silicides with Si on sites of the other element, about 6 for each 100 of all the crystal's sites"], "method": "The Kubo–Greenwood formula, summed by our own script on the levels and velocities of plane-wave PAW DFT in VASP 6.6.1, in r²SCAN, PBEsol and LDA, all on structures that PBEsol relaxed at 400 eV on 2×2×2 k-points. Each method has one self-consistent run on each cell, on 8 other inequivalent k-points, at 400 eV, with a Gaussian smearing of 0.1 eV and the PBE PAW datasets Si and Lu_3. The runs have no spin, and no moments were tried. A periodic cell conducts perfectly by itself, so each one's conductivity, as a mean over directions, was summed with an added scattering rate η of 0.1 to 0.5 eV (a Lorentzian's half width), and fitted to 1/(ρ + aη) + cη. The result is the cells' mean ρ, and the extrapolation is our own. The atoms are at rest, so it leaves out phonons, as well as grain boundaries, surfaces, spin–orbit coupling and localisation beyond the cell.", "structures found by": "Three supercells of different shapes each had 96 Lu and 96 Si sites. In each, 12 random Lu atoms were replaced by Si. Each cell was shaken and relaxed on the learned potential PET-MAD, and PBEsol then relaxed its atoms and its cell. The disorder is frozen in, and wasn't annealed. We didn't calculate whether the crystal would hold so much, or would hold it in this form, so a real film may instead have other defects, clusters or a second phase.", "our tests": "We compared about 680 of our results with about 3 defects for each 100 sites, in PBEsol, with the dilute limit by another method and program, which they needn't match exactly. In hosts with ample carriers, about 530 defects with no spin gave a median of 0.99 times that limit, with four fifths between 0.78 and 1.22 times, and all between 0.3 and 2.5. Another 70 weak scatterers, whose limit is under 5 µΩ·cm, gave 0.8 to 2.3 times, and 34 that were run with spin 0.2 to 1.9. In semimetals and other hosts with few carriers, 46 gave 0.1 to 3.3 times. That leaves out the cases that we call unresolved and ten whose guests lay in another place, and no larger amount was compared. The functionals share these errors, so their spread is no bound on them.", "lab check": "This method narrowly passed its lab check on crystals. r²SCAN (or PBEsol, for three with moments) was off by a factor of 1.32 on average, where our limit for passing is 1.35, against the measured residual resistivities of 21 crystals with 2 to 26% of vacancies or solutes. It gave 0.6 to 1.3 times the measured value, but 3.5 times for one nitride whose perfect crystal is unstable. It put in the right order all ten pairs that differ only in amount, and whose measured values differ by over 20%. None had interstitials or exchanged atoms, and none was of NiAl, TiN, Ru, Mo, Rh or Ir.", "doubts": ["Some of these results are doubtful; see the notes after them."], "results": {"r²SCAN": {"the residual resistivity, in µΩ·cm": 125, "the same from each cell alone, µΩ·cm": [132, 127, 115], "the same from η of 0.2 to 0.6 eV, µΩ·cm": 133, "the same for the perfect crystal, which should give zero, µΩ·cm": 1.0, "states at the Fermi level, per eV and atom": 0.42, "the perfect crystal's states there": 0.41}, "PBEsol": {"the residual resistivity, in µΩ·cm": 117, "the same from each cell alone, µΩ·cm": [122, 115, 114], "the same from η of 0.2 to 0.6 eV, µΩ·cm": 125, "the same for the perfect crystal, which should give zero, µΩ·cm": 1.5, "states at the Fermi level, per eV and atom": 0.47, "the perfect crystal's states there": 0.45}, "LDA": {"the residual resistivity, in µΩ·cm": 119, "the same from each cell alone, µΩ·cm": [124, 118, 115], "the same from η of 0.2 to 0.6 eV, µΩ·cm": 127, "the same for the perfect crystal, which should give zero, µΩ·cm": 1.6, "states at the Fermi level, per eV and atom": 0.47, "the perfect crystal's states there": 0.45}}, "the methods' range, as % of their mean": 7, "the resistivity over the number of defects for each 100 of all the sites, µΩ·cm": {"r²SCAN": 20, "PBEsol": 19, "LDA": 19}, "each element's rough share of the states at the Fermi level within the atoms' spheres, in r²SCAN, %": {"Lu": 80, "Si": 20}, "the relaxed cells, in PBEsol": {"density, g/cm³": 7.89, "the perfect crystal's density, g/cm³": 8.6, "swelling over the perfect crystal with as many sites, % by volume (unsure by 0.5 points or more)": -0.9, "the largest principal strain of any cell against the perfect crystal, at equal volumes, % (unsure by up to 2 points)": 1.5, "rms move of the atoms from their sites, Å": 0.32, "shortest and typical distance from an atom of the first element to the nearest of the second, Å": {"Lu–Lu": [3.34, 3.42], "Lu–Si": [2.69, 2.82], "Si–Si": [2.23, 2.42]}}, "the first cell": {"vectors, Å": [[-14.364, 5.116, 0.056], [-4.099, -10.344, -11.302], [-4.073, -10.022, 11.001]], "atoms, Å": [["Si", -12.38, -5.98, -8.35], ["Si", -16.43, -14.4, 0.76], ["Si", -14.33, -11.0, -1.13], ["Si", -14.27, -9.4, -3.04], ["Si", -14.39, -6.97, 0.27], ["Si", -14.32, -10.94, 2.67], ["Si", -14.31, -9.46, 0.75], ["Si", -14.34, -10.89, 6.36], ["Si", -14.26, -9.33, 4.51], ["Si", -12.37, -8.2, -4.2], ["Si", -12.34, -5.81, -4.64], ["Si", -12.31, -4.32, -6.53], ["Si", -12.35, -5.91, -0.87], ["Si", -12.25, -4.36, -2.73], ["Si", -12.25, -5.75, 2.76], ["Si", -12.17, -4.21, 0.82], ["Si", -12.26, -7.97, 6.85], ["Si", -12.24, -5.58, 6.5], ["Si", -12.24, -4.14, 4.57], ["Si", -16.34, -16.02, -1.05], ["Si", -16.38, -14.42, -2.94], ["Si", -10.22, -3.08, -0.34], ["Si", -10.26, -0.65, -0.96], ["Si", -14.26, -9.18, 8.08], ["Si", -10.23, -0.66, 2.76], ["Si", -10.27, 0.89, 0.87], ["Si", -14.4, -7.02, -7.34], ["Si", -14.32, -11.02, -4.84], ["Si", -14.2, -9.46, -6.68], ["Si", -8.3, -5.94, -8.41], ["Si", -12.28, -14.4, 0.78], ["Si", -10.21, -11.09, -4.86], ["Si", -10.3, -9.5, -6.68], ["Si", -10.27, -10.93, -1.11], ["Si", -10.45, -9.37, -3.16], ["Si", -10.22, -10.87, 2.62], ["Si", -10.19, -9.32, 0.74], ["Si", -10.19, -10.9, 6.35], ["Si", -10.25, -9.33, 4.5], ["Si", -6.09, -0.81, -0.97], ["Si", -10.3, -9.25, 8.11], ["Si", -8.19, -5.94, -4.72], ["Si", -8.18, -4.36, -6.54], ["Si", -8.35, -8.8, -2.09], ["Si", -8.17, -5.71, -0.93], ["Si", -8.2, -4.35, -2.87], ["Si", -8.12, -5.76, 2.75], ["Si", -8.2, -4.17, 0.87], ["Si", -8.12, -5.79, 6.55], ["Si", -8.17, -4.22, 4.61], ["Si", -12.35, -16.06, -1.03], ["Si", -12.31, -14.49, -2.94], ["Si", -14.35, -17.21, 0.13], ["Si", -6.08, -0.7, 2.75], ["Si", -6.12, 0.73, 0.85], ["Si", -8.24, -16.01, -1.16], ["Si", -8.15, -14.46, -2.97], ["Si", -8.17, -15.98, 2.56], ["Si", -8.14, -14.41, 0.71], ["Si", -4.12, -5.98, -4.7], ["Si", -8.17, -14.4, 4.45], ["Si", -6.14, -11.04, -4.81], ["Si", -6.16, -9.46, -6.69], ["Si", -6.09, -11.03, -1.08], ["Si", -6.11, -9.47, -2.94], ["Si", -7.7, -7.9, -0.07], ["Si", -6.17, -10.96, 2.64], ["Si", -6.05, -9.44, 0.8], ["Si", -6.04, -10.95, 6.36], ["Si", -6.06, -9.33, 4.44], ["Si", -6.13, -7.09, 7.91], ["Si", -2.16, -0.83, -0.76], ["Si", -6.12, -9.49, 8.24], ["Si", -4.13, -5.95, -1.01], ["Si", -4.07, -4.39, -2.87], ["Si", -4.03, -8.31, 3.4], ["Si", -4.08, -2.07, 0.42], ["Si", -4.15, -5.8, 2.78], ["Si", -4.11, -4.47, 0.82], ["Si", -4.15, -5.78, 6.56], ["Si", -4.07, -4.22, 4.62], ["Si", -6.21, -11.02, -8.57], ["Si", -6.17, -9.44, -10.37], ["Si", -18.41, -10.93, -1.09], ["Si", -18.38, -9.37, -2.97], ["Si", -18.43, -10.91, 2.6], ["Si", -18.4, -9.31, 0.77], ["Si", -14.34, -0.91, -4.68], ["Si", -18.4, -9.32, 4.45], ["Si", -16.35, -5.89, -4.77], ["Si", -16.44, -4.3, -6.56], ["Si", -16.36, -5.88, -0.96], ["Si", -16.41, -4.34, -2.85], ["Si", -16.21, -5.82, 2.72], ["Si", -16.47, -4.28, 0.93], ["Si", -16.44, -5.77, 6.51], ["Si", -16.38, -4.22, 4.57], ["Si", -16.45, -5.64, 10.1], ["Si", -16.37, -4.08, 8.29], ["Si", -18.44, -7.01, 7.81], ["Si", -14.37, -0.85, -0.88], ["Si", -14.35, 0.6, -2.82], ["Si", -14.37, -0.74, 2.79], ["Si", -14.35, 0.84, 0.91], ["Si", -18.44, -10.97, -4.83], ["Si", -18.47, -9.41, -6.71], ["Si", -16.41, -5.96, -8.41], ["Si", -20.49, -14.42, 0.69], ["Lu", -12.26, -8.76, -8.64], ["Lu", -16.38, -11.58, 0.78], ["Lu", -14.34, -13.85, -1.05], ["Lu", -14.35, -6.56, -2.83], ["Lu", -14.36, -13.82, 2.63], ["Lu", -10.24, -3.71, -4.69], ["Lu", -14.26, -6.47, 4.71], ["Lu", -16.38, -11.54, 4.46], ["Lu", -12.32, -8.73, -1.09], ["Lu", -12.28, -1.53, -2.74], ["Lu", -12.29, -8.63, 2.58], ["Lu", -12.28, -1.37, 0.93], ["Lu", -12.28, -1.29, 4.61], ["Lu", -8.2, 1.48, -0.99], ["Lu", -16.37, -11.59, -3.0], ["Lu", -14.26, -6.32, 8.31], ["Lu", -10.19, -3.53, 2.74], ["Lu", -14.43, -6.62, -10.32], ["Lu", -10.2, -3.5, 6.49], ["Lu", -8.26, -8.79, -8.56], ["Lu", -12.29, -11.59, 0.77], ["Lu", -10.24, -13.93, -4.78], ["Lu", -10.32, -6.67, -6.45], ["Lu", -10.24, -13.82, -1.12], ["Lu", -10.23, -6.54, -2.77], ["Lu", -10.2, -13.74, 2.59], ["Lu", -10.17, -6.43, 0.87], ["Lu", -6.13, -3.72, -4.68], ["Lu", -10.23, -6.46, 4.65], ["Lu", -6.08, -3.68, -0.99], ["Lu", -10.27, -6.39, 8.35], ["Lu", -8.16, -8.81, -4.84], ["Lu", -12.26, -11.49, 4.51], ["Lu", -8.22, -1.48, -2.77], ["Lu", -8.18, -8.65, 2.63], ["Lu", -8.23, -1.35, 0.89], ["Lu", -8.09, -8.66, 6.36], ["Lu", -12.26, -11.66, -6.71], ["Lu", -8.17, -8.55, 9.99], ["Lu", -12.28, -11.62, -2.99], ["Lu", -6.1, -3.58, 2.68], ["Lu", -8.24, -18.9, -1.28], ["Lu", -8.2, -11.62, -2.93], ["Lu", -4.09, -8.81, -8.5], ["Lu", -8.19, -11.52, 0.7], ["Lu", -4.11, -8.81, -4.77], ["Lu", -8.15, -11.55, 4.5], ["Lu", -6.11, -13.88, -4.83], ["Lu", -6.17, -6.6, -6.62], ["Lu", -6.08, -13.83, -1.14], ["Lu", -6.22, -6.64, -2.79], ["Lu", -6.11, -13.78, 2.57], ["Lu", -6.07, -13.78, 6.28], ["Lu", -6.11, -6.47, 4.66], ["Lu", -2.01, -3.67, -1.02], ["Lu", -4.08, -8.78, -1.06], ["Lu", -4.08, -1.54, -2.76], ["Lu", -4.09, -8.67, 6.43], ["Lu", -8.17, -11.71, -6.69], ["Lu", -2.1, -3.56, 2.63], ["Lu", -10.22, -16.65, 0.74], ["Lu", -18.43, -13.77, -1.12], ["Lu", -18.39, -6.55, -2.88], ["Lu", -14.38, -3.78, -8.37], ["Lu", -18.42, -6.44, 0.9], ["Lu", -14.35, -3.75, -4.69], ["Lu", -18.39, -6.4, 4.51], ["Lu", -16.34, -8.71, -4.91], ["Lu", -16.42, -1.5, -6.53], ["Lu", -16.32, -8.74, -1.11], ["Lu", -16.4, -1.5, -2.8], ["Lu", -16.29, -8.63, 2.61], ["Lu", -16.43, -1.46, 0.98], ["Lu", -16.43, -8.64, 6.35], ["Lu", -16.44, -1.34, 4.68], ["Lu", -12.35, 1.51, -1.05], ["Lu", -20.45, -11.6, -2.94], ["Lu", -14.39, -3.72, -0.89], ["Lu", -14.26, -3.63, 2.68], ["Lu", -14.33, 3.72, 1.01], ["Lu", -14.33, -3.49, 6.42], ["Lu", -18.52, -6.56, -6.63], ["Lu", -16.38, -8.81, -8.53], ["Lu", -20.49, -11.55, 0.74]]}, "notes_on_the_results": {"doubts": ["In the relaxation up to 12 of a cell's atoms on sites moved by over 0.6 Å, so many of its defects may have changed their form, and the name says only how they began."]}, "run_times": ["relaxations with the learned potential PET-MAD, and not DFT, 4 runs (192 atoms): 33 to 130 s each on 4 vCPUs (AMD EPYC).", "PBEsol relaxation, in VASP, 9 runs (192 atoms): 780 to 6,256 s each on 32 vCPUs (AMD EPYC, Intel Xeon).", "r²SCAN single point with optical matrix elements, in VASP, 6 runs (192 atoms): 3,306 to 3,763 s each on 32 vCPUs (AMD EPYC, Intel Xeon).", "PBEsol single point with optical matrix elements, in VASP, 6 runs (192 atoms): 2,036 to 3,321 s each on 32 vCPUs (AMD EPYC, Intel Xeon).", "LDA single point with optical matrix elements, in VASP, 6 runs (192 atoms): 2,004 to 3,216 s each on 32 vCPUs (AMD EPYC, Intel Xeon)."]}